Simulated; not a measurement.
{"formula": "CsCuSe4", "space_group": "P2_12_12_1", "property": "effective masses", "method": {"name": "r²SCAN+rVV10 without spin–orbit coupling or phonons, as the bare bands' conductivity masses, averaged over each edge's carriers at 300 K", "program": "The DFT code and BoltzTraP2 26.3.1", "known_error": "We have no test on bands as narrow as its holes', whose masses depend strongly on the functional, and whose real carriers often hop as small polarons, while in our tests the electrons' masses of 12 semiconductors were 8% off HSE06's."}, "notes": ["A carrier's mass is the harmonic mean over directions.", "The distance to the next band is the least at one k-point, among the states within 0.1 eV of the edge.", "Values are capped at 50 mₑ. A heavier mass is only rough, and the interpolation's noise can make it far too light.", "Coordinates of k are in the reciprocal axes of the conventional cell.", "The remaining notes are on the crystal's structure and ground state.", "r²SCAN+rVV10 puts Cu's and Ag's filled d levels too high, so such a compound's gap is typically 0.6 to 1.1 eV too narrow, and can close."], "caution": "Some of these results are doubtful; see the notes after them.", "structure": {"cell": {"a": 5.525, "b": 8.957, "c": 13.883}, "sites": [["Cs", "4a", 0.1735, 0.0575, 0.3298], ["Cu", "4a", 0.0332, 0.1366, 0.0614], ["Se", "4a", 0.0856, 0.5853, 0.9338], ["Se", "4a", 0.1387, 0.6984, 0.5946], ["Se", "4a", 0.165, 0.8841, 0.0911], ["Se", "4a", 0.1625, 0.3639, 0.8401]], "relaxed_in": "r²SCAN+rVV10", "starting_structure": "a calculated one from the Materials Project"}, "values": {"electron_mass_mₑ": 0.84, "electron_masses_by_direction_mₑ": {"along a": 0.28, "along b": 41, "along c": "over 50"}, "electron_density_of_states_mass_mₑ": 5.6, "effective_density_of_conduction_states_at_300_K_per_cm3": 3.3e+20, "conduction_bottom_at": "zone-boundary point k = (0.5, 0, 0)", "distance_to_the_next_conduction_band_eV": 0.0, "hole_mass_mₑ": 4.8, "hole_masses_by_direction_mₑ": {"along a": 2.5, "along b": 7.5, "along c": 9.8}, "hole_density_of_states_mass_mₑ": 8.1, "effective_density_of_valence_states_at_300_K_per_cm3": 5.7e+20, "valence_top_at": "Γ", "distance_to_the_next_valence_band_eV": 0.0}, "ground_state": {"method": "r²SCAN+rVV10", "program": "dft", "energy_above_hull_meV_per_atom": 0, "magnetic_order": "none"}, "notes_on_the_results": {"notes": ["Electrons, whose edge lies at the zone-boundary point k = (0.5, 0, 0): 0.28 mₑ along a, 41.0 along b and 110 along c, with a harmonic mean of 0.84. Their density-of-states mass, with all bands and valleys, is 5.56 mₑ. Two bands meet at the edge, to within 5 meV.", "With spin–orbit coupling the valence top is at a point near k = (0.35, 0, 0), so the holes' masses may differ from these."]}, "run_times": {"this_property": ["r²SCAN+rVV10 single point with band energies, 6 runs (24 atoms, 16 k-points): from 22 s (bands at 26 k-points) to 4.4 min (bands at 320 k-points) on 16 vCPUs (AMD EPYC), summing to 16 min.", "r²SCAN+rVV10 single point with band energies (24 atoms, 16 k-points, bands at 1 k-point): 22 s on 4 vCPUs (AMD EPYC).", "BoltzTraP2, band interpolation and Boltzmann transport (24 atoms, 12 bands, 648 irreducible k-points): 15 s on 4 vCPUs (AMD EPYC).", "Together these used 4.3 vCPU-hours."]}}